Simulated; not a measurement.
{"formula": "Hf3CuZn2", "space_group": "P4/mmm", "property": "magnetic moments under pressure", "method": {"name": "r²SCAN, from cells of slightly less and more volume with the shape and atoms relaxed, at 0 K", "program": "dft", "known_error": "In our tests of r²SCAN on three strongly magnetic metals, the net moment's fall with pressure was within 12% of the measured one in two of them, but three times too small in YFe₂, and in 29 crystals whose d ln m/d ln V was 1 or more, another meta-GGA found no magnetic order in half, and typically differed by a factor of two in the rest."}, "notes": ["The values leave out spin–orbit coupling."], "caution": "The crystal's structure or ground state is in some doubt; see the notes after the results.", "structure": {"cell": {"a": 3.269, "c": 9.752}, "sites": [["Hf", "1a", 0, 0, 0], ["Hf", "2g", 0, 0, 0.3387], ["Cu", "1d", 0.5, 0.5, 0.5], ["Zn", "2h", 0.5, 0.5, 0.1689]], "relaxed_in": "r²SCAN", "starting_structure": "a calculated one from the Alexandria database"}, "values": {"log_moment_slope_with_log_volume": 4.99, "hydrostatic_bulk_modulus_GPa": 126}, "ground_state": {"method": "r²SCAN", "program": "dft", "energy_above_hull_meV_per_atom": 54, "magnetic_order": "ferromagnetic", "kind_of_order_is_decided_in_this_method": false}, "notes_on_the_results": {"notes": ["With 2% less and more volume (steps of 0.02 in ln V), and the shape and atoms relaxed, in the same magnetic order, the pressure changes by +2.63 and −2.43 GPa, which is a bulk modulus of 126 GPa. Each 1% of volume changes a by 0.35% and c by 0.31%.", "The integral of the spin density's size, which is 0.14 μB per atom, changes by −11.06% when squeezed and by +8.90% when stretched, so d ln m/d ln V is 4.99. The net moment changes by −0.084 and +0.067 μB per formula unit.", "The remaining notes are on the crystal's structure and ground state.", "The magnetic order is undecided, since the lowest states are too close to rank with confidence. DFT often gives a metal weak moments that the real one lacks, so this one's may not be real."]}, "run_times": {"this_property": ["r²SCAN relaxation in a fixed cell, 7 runs (6 atoms, 864 k-points, spin-polarised): from 13 s to 31 s (both of those: 3 steps) on 16 vCPUs, summing to 2.6 min."]}}